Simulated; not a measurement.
{"formula": "BaSn5", "space_group": "P6/mmm", "property": "sound speeds, the Debye temperature, and rough estimates of the thermal conductivity", "method": {"name": "Christoffel's equation for sound, starting from the crystal as relaxed in optB88-vdW", "program": "VASP 6.6.1", "run_in": "optB88-vdW", "by_quantity": ["Debye temperature, longitudinal speed of sound, transverse speed of sound: optB88-vdW, from the elastic constants"], "in_general": "The elastic constants, from strained cells in the ground state's own method, give the speeds and the Debye temperature. Cahill's model gives the conductivity of a glass, and Slack's formula a rough one for the crystal, with no scattering calculated and the anharmonicity guessed from Poisson's ratio. In our test on 51 measured crystals, with r²SCAN's elastic constants, Slack's was typically off by a factor of 2.6, either way. The ground state's own program gives the stresses. Our own scripts fit the elastic constants to them, and apply the published formulas."}, "values": {"longitudinal_sound_speed_of_a_polycrystal_in_km/s": 2.94, "shear_sound_speed_of_a_polycrystal_in_km/s": 1.51, "Debye_mean_of_the_sound_speeds_in_km/s": 1.65, "highest_sound_speed_in_any_direction_in_km/s": 3.08, "lowest_sound_speed_in_any_direction_in_km/s": 1.15, "acoustic_impedance_of_a_polycrystal_in_MRayl": 19.4, "Debye_temperature_from_the_elastic_constants_in_K": 157, "least_lattice_thermal_conductivity_at_300_K_by_Cahill's_model_in_W/(m_K)": 0.33, "lattice_thermal_conductivity_at_300_K_by_Slack's_formula_in_W/(m_K)": null}, "structure": {"cell": {"a": 5.463, "c": 7.138}, "sites": [["Ba", "1a", 0, 0, 0], ["Sn", "1b", 0, 0, 0.5], ["Sn", "4h", "1/3", "2/3", 0.2887]], "relaxed_in": "optB88-vdW", "starting_structure": "a calculated one from the Materials Project"}, "notes_on_the_results": {"notes": ["Sound, from the elastic constants by VASP's optB88-vdW: in a polycrystal 2.94 km/s lengthwise and 1.51 in shear, from a bulk modulus of 37.0 GPa, a shear modulus of 14.9 GPa and a density of 6.58 g/cm³. Its acoustic impedance is 19.4 MRayl.", "The three waves' speeds in km/s are 3.08, 1.69 and 1.15 along a; 3.04, 1.69 and 1.69 along c. Over all directions they range from 1.15 to 3.08.", "Debye temperature: 157 K, from a mean speed of 1.65 km/s, which is over the single crystal's directions and weights the slowest waves most.", "Cahill's model gives 0.33 W/(m K) at 300 K for the conductivity that its lattice would have as a glass, which is roughly the least that it could have.", "In optB88-vdW it is a metal, whose electrons carry and scatter heat, so Slack's estimate is left out."]}, "run_times": {"this_calculation": ["The learned potential PET-OMat, finite-difference Hessian to precondition DFT's relaxation, 4 runs (6 atoms): 13 to 14 s each on 4 vCPUs (AMD EPYC), summing to 54 s.", "VASP, optB88-vdW relaxation in a fixed cell for the elastic constants, 4 runs (6 atoms, 1,690 k-points, 4 steps): 13 to 30 min each on 16 vCPUs, summing to 76 min.", "Together these used 20 vCPU-hours."]}}